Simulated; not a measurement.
{"formula": "SrPd4Sn2", "space_group": "P4_2/mnm", "property": "plasma frequency and Fermi velocity", "method": {"name": "r²SCAN", "program": "The DFT code and BoltzTraP2 26.3.1", "known_error": "In our tests on 28 metals, its plasma frequencies missed the measured ones by 13% in the median and were mostly too high, most of all in the magnets Fe and FeSn, at 1.7 and 2.6 times the measured."}, "notes": ["BoltzTraP2 interpolated the bands from 1248 irreducible k-points. The sums over the Fermi surface are at 300 K, without spin–orbit coupling. The plasma frequency is Drude's, unscreened. All electrons are taken to have one mean free path λ, which isn't calculated. Correlations that make electrons heavier are left out."], "caution": "The crystal's structure or ground state is in some doubt; see the notes after the results.", "structure": {"cell": {"a": 8.27, "c": 4.121}, "sites": [["Sr", "2a", 0, 0, 0], ["Pd", "8i", 0.1593, 0.5803, 0], ["Sn", "4f", 0.2758, 0.2758, 0]], "relaxed_in": "r²SCAN", "starting_structure": "a calculated one from the Alexandria database"}, "values": {"plasma_frequency_eV": 4.21, "rms_fermi_velocity_1e5_m_per_s": 4.7, "resistivity_times_mean_free_path_1e-16_ohm_m2": 14.6, "lowest_plasma_frequency_eV": 3.79, "highest_plasma_frequency_eV": 4.93, "resistivity_times_mean_free_path_along_best_axis_1e-16_ohm_m2": 13.0, "resistivity_times_mean_free_path_along_worst_axis_1e-16_ohm_m2": 15.7}, "ground_state": {"method": "r²SCAN", "program": "dft", "energy_above_hull_meV_per_atom": 73, "magnetic_order": "none"}, "notes_on_the_results": {"notes": ["The plasma frequency is 3.79 eV in the ab plane and 4.93 along c, with a root mean square of 4.21. On their own k-mesh, these sums have 0.62 states per eV and atom at the Fermi level.", "The resistivity times λ is 15.7 × 10⁻¹⁶ Ω m² in the ab plane and 13.0 along c, with a harmonic mean of 14.6.", "The remaining notes are on the crystal's structure and ground state.", "The crystal lies 73 meV per atom above another structure of this formula, one built by analogy with a form of SrNi₄Sn₂, in space group I4/mcm."]}, "run_times": {"this_property": ["r²SCAN single point with band energies, 10 runs (14 atoms, 160 k-points): from 16 s (bands at 40 k-points) to 62 s (bands at 320 k-points) on 16 vCPUs (Intel Xeon), summing to 6.5 min.", "BoltzTraP2, band interpolation and Boltzmann transport, 5 runs (14 atoms, 8 bands): from 5 s (40 irreducible k-points) to 12 s (1,248 irreducible k-points) on 4 vCPUs (AMD EPYC), summing to 36 s.", "Together these used 1.8 vCPU-hours."]}}